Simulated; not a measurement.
{"formula": "Rb2SrPaS4", "space_group": "P2/m", "property": "effective masses", "method": {"name": "r²SCAN+rVV10 without spin–orbit coupling or phonons, as the bare bands' conductivity masses, averaged over each edge's carriers at 300 K", "program": "The DFT code and BoltzTraP2 26.3.1"}, "notes": ["A carrier's mass is the harmonic mean over directions.", "The distance to the next band is the least at one k-point, among the states within 0.1 eV of the edge.", "A density-of-states mass is that of one band with both spins which would hold as many carriers.", "The moments are held in their order, which a real crystal may have lost at 300 K. Another order, even of nearly the same energy, can halve or double a heavy mass.", "Values are capped at 50 mₑ. A heavier mass is only rough, and the interpolation's noise can make it far too light.", "In reality an actinide's 5f bands are much changed by spin–orbit coupling and by correlation, which are left out, so the figures for any edge that is made of them are only a rough guide.", "Coordinates of k are in the reciprocal axes of the conventional cell.", "The remaining notes are on the crystal's structure and ground state.", "Few compounds of Pa have been made, so a missing competing phase is likelier than usual.", "A partly filled 5f shell has several states in r²SCAN, and a calculation can end in one that is up to 0.1 eV per atom above the lowest, with another gap and another ranking of the magnetic orders.", "r²SCAN puts the filled 5f levels of protactinium too high and the empty ones too low, so the real gap may be much wider than r²SCAN's.", "With spin–orbit coupling a gap in r²SCAN+rVV10 is usually too narrow, so it needn't be nearer the real one than the gap without.", "r²SCAN+rVV10 can choose the wrong magnetic order, or give one to a crystal that really has none."], "caution": "Some of these results are doubtful; see the notes after them.", "structure": {"cell": {"a": 7.355, "b": 4.233, "c": 7.968, "beta": 107.75}, "sites": [["Rb", "1a", 0, 0, 0], ["Rb", "1e", 0.5, 0.5, 0], ["Sr", "1f", 0, 0.5, 0.5], ["Pa", "1g", 0.5, 0, 0.5], ["S", "2m", 0.2592, 0, 0.6995], ["S", "2n", 0.2864, 0.5, 0.3032]], "relaxed_in": "r²SCAN+rVV10", "starting_structure": "a calculated one from the Alexandria database"}, "values": {"electron_mass_mₑ": 4.3, "electron_masses_by_direction_mₑ": {"at 2° from [101]": 2.6, "along b": 4.6, "at 3° from [10−1]": 11}, "electron_density_of_states_mass_mₑ": 2.3, "effective_density_of_conduction_states_at_300_K_per_cm3": 9e+19, "conduction_bottom_at": "Γ", "distance_to_the_next_conduction_band_of_its_spin_eV": 0.02, "distance_to_the_conduction_bottom_of_the_other_spin_eV": 0.22, "hole_mass_mₑ": 22, "hole_masses_by_direction_mₑ": {"along b": 8.1, "at 2° from the normal to the bc plane": "over 50", "at 2° from c": "over 50"}, "hole_density_of_states_mass_mₑ": 8.0, "effective_density_of_valence_states_at_300_K_per_cm3": 5.7e+20, "valence_top_at": "zone-boundary point k = (0.5, 0.5, −0.5)", "distance_to_the_next_valence_band_of_its_spin_eV": 2.15, "distance_to_the_valence_top_of_the_other_spin_eV": 2.02}, "ground_state": {"method": "r²SCAN+rVV10", "program": "dft", "energy_above_hull_meV_per_atom": 0, "magnetic_order": "ferromagnetic", "kind_of_order_is_decided_in_this_method": false}, "notes_on_the_results": {"notes": ["Holes, whose edge lies at the zone-boundary point k = (0.5, 0.5, −0.5): 8.07 mₑ along b, 91 at 2° from the normal to the bc plane and 260 at 2° from c, with a harmonic mean of 21.6. Their density-of-states mass, that of one band with both spins which would hold as many carriers as all their valleys do, is 8.01 mₑ. At the edge's own wavevector, the next band of its spin lies 2.35 eV lower. Among the states within 0.1 eV of the edge, that vertical distance falls to about 2.15 eV. The other spin's edge lies about 2.02 eV lower.", "The gap of these bands, 0.62 eV, is well under HSE06's, 1.95, so their edges may be other states than the real ones, or have other shapes.", "The remaining notes are on the crystal's structure and ground state.", "The ground state's moments on protactinium are the spins alone, without the orbital moments that spin–orbit coupling brings. The real moments on protactinium, and their order, may be quite different, or they may vanish.", "The magnetic order is undecided, since the lowest states are too close to rank with confidence.", "The magnetic order is in doubt, since the runs that ranked the orders may have filled the orbitals differently."], "on_the_method": {"known_error": "We have no test on magnets or on bands as narrow as its electrons' and holes', whose masses depend strongly on the functional, and whose real carriers often hop as small polarons."}}, "run_times": {"this_property": ["r²SCAN+rVV10 single point with band energies, 5 runs (8 atoms, 384 k-points, spin-polarised): from 54 s (bands at 72 k-points) to 2.2 min (bands at 320 k-points) on 16 vCPUs (Intel Xeon), summing to 7.9 min.", "BoltzTraP2, band interpolation and Boltzmann transport (8 atoms, 6 bands, 445 irreducible k-points): 5 s on 4 vCPUs (AMD EPYC).", "Together these used 2.1 vCPU-hours."]}}